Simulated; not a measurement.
{"property": "core-level binding energies and their shifts (XPS)", "surface": "α-quartz SiO₂(10-10) with 7.6 vicinal silanols per nm²", "species": "O (oxygen atom), adsorbed whole. It is bonded to 1 O and 1 Si of the surface. Within the slab 1 Si–O bond opened.", "structure_from": "r²SCAN+rVV10 in our DFT code relaxed it, after a search with a learned potential. It's the lowest structure found in which the adsorbate stays whole, but the search also met a lower product of a reaction. In that functional it lies at -1.20 eV from the clean slab and the free adsorbate.", "series": ["Core levels after adsorption of single atoms on α-quartz SiO₂(10-10) with 7.6 vicinal silanols per nm², changing the element", "Core levels after adsorption of OHx on α-quartz SiO₂(10-10) with 7.6 vicinal silanols per nm², changing the number of H", "Core levels after adsorption of O on hydroxylated SiO₂, changing its form and face"], "slab": "The slab was cut from the bulk crystal, with six planes of Si. Its lowest layers are held at the bulk's places, and their cut bonds are capped with OH. Its top was annealed with the learned potential PET-MAD-S 1.6, and r²SCAN+rVV10 then chose among several forms. Here its cell has 30 Si, 71 O and 20 H in all, on 1.31 nm², which makes 0.76 of the added species per nm².", "definition": "A binding energy is the energy that takes one electron out of that atom's core shell, with the other electrons relaxed and the nuclei held, as in the main line of an X-ray photoelectron spectrum (XPS). It counts from the clean face's vacuum level, with the substrate's own lines held where they are on the clean face, as spectra are aligned in practice. A measured spectrum counts from the sample's Fermi level, and so lies several eV lower, so it's the distances between the lines here, the substrate's included, that compare with one. A shift is this line less the other, so that a positive one is a higher binding energy. Its initial-state part is the change in the depth of the shell's Kohn–Sham level without a hole, and its final-state part is the rest, which is negative where the hole is better screened. Satellites, multiplets and vibrations are left out.", "method": "Plane-wave PAW DFT in VASP 6.6.1, in r²SCAN, HSE06 and PBEsol, all on that one structure, with a cutoff of 450 eV, real-space projectors, Gaussian smearing of 0.05 eV, the Γ point, and the Coulomb kernel cut off across the vacuum. The PAW files are Si_GW, O and H. Each energy is the difference of two self-consistent total energies, with and without the hole (ΔSCF). The hole is spherical and has no spin, and the rest of the core is frozen. The runs have no spin. The electron leaves the slab. Our own classical correction turns the thin slab, with a hole in every cell, into a thick solid with one hole. It treats the hole as a charge in a layered dielectric (after Komsa and Pasquarello, Phys. Rev. Lett. 110, 095505, 2013), whose permittivity is the slab's own answer to a field in r²SCAN. With a hole the bands' fillings are held, with few or no empty bands, so VASP's warnings of too few bands and of their order are expected. The energy is minimised until a step gains under 3 meV, or for at most 16 steps (twice, if those still gain over 30), in PBEsol from the ground state's orbitals, and then in each other functional from the last one's. That aims at the state which grows out of the ground state, though where the hole pulls an empty level down, electrons can drift into it. Charges are Bader's, from critic2, and count the hole's own. They're only a rough guide to a shift, since a hole makes its atom's basin swell, and the border between two atoms of one element moves easily. So a species' gain of Bader electrons overstates what the hole draws from the slab, most of all where its atom is bonded to the surface. A bond here is a distance within about 0.4 Å of the sum of two covalent radii.", "scale": "The calculation gives only differences, so each functional is made to match one measured line of each element, which no shift depends on: O 1s at 539.9 eV in H2O gas (as given by Ozaki et al., 2016); Si 2p3/2 at 107.1 eV in SiH4 gas (our estimate from the 107.3 eV that Ozaki et al., 2016 give for Si 2p, which we take for the doublet's centre).", "known_errors": "Our lab check was on OH, water and small molecules on oxides, half of them on TiO₂. r²SCAN missed 14 measured shifts between two lines of one element in one sample by 0.30 eV on average, or 11% of their mean size (HSE06 by 0.31 eV and PBEsol by 0.29 eV), and by 1.1 at most, and had the right sign in 14 of the 14 of 0.2 eV or more. It missed 4 distances between lines of unlike elements by 0.34 eV on average, or 0.16% (HSE06 by 0.26 eV and PBEsol by 0.53 eV), and by 0.5 at most. That met our own marks. It had no case like this one, with such a species on this sort of substrate, so these values' errors may be larger. On the molecules by which we chose the PAW files, r²SCAN's shifts differed on average from those of all-electron PySCF, whose whole core relaxes, by 0.03 eV for O (2%; 8 molecules; 0.05 eV in the final-state part alone) and 0.18 eV for Si (7%; 6 molecules; 0.11 eV in the final-state part alone). In tests on a few insulators and semiconductors, a line moved by 0.03 eV on average and 0.16 at most with the holes twice as far apart, at the same coverage (21 holes, in PBEsol); by 0.03 eV on average and 0.10 at most with a thicker slab (9 holes, in PBEsol); by 0.01 eV on average and 0.08 at most with a finer k-mesh (15 holes, in PBEsol); by 0.03 eV on average and 0.13 at most with a cutoff of 600 eV and exact projectors (9 holes, in r²SCAN). Between our thin slabs of one compound, the distance of the substrate's own lines from each other varies by up to about 0.4 eV (0.7 in SrTiO₃). No shift of a surface species from a free molecule was checked against measurements, and such a one also has the error of the face's vacuum level. The lines are for this coverage, and include the field of the species in the other cells. In three PBEsol tests outside metals, a quarter of the coverage moved a line by 0.14 to 0.37 eV, or 14 to 27% of the species' change to the vacuum level. A line also depends on its structure: bonds 0.02 Å shorter moved one molecule's Hf 4f by 0.22 eV.", "substrate": {"about": "Its own lines are of a hole on one atom near the clean slab's middle, which is only 5 Å under its outermost atoms, moved by their initial-state shifts to the mean of that element's atoms there.", "binding_energy_eV": {"Si 2p3/2": {"r²SCAN": 108.79, "HSE06": 108.83, "PBEsol": 108.53}, "O 1s": {"r²SCAN": 538.12, "HSE06": 538.09, "PBEsol": 538.08}}, "electronic_permittivity_in_the_slab's_middle_in_r²SCAN": 2.4, "change_of_the_vacuum_level_from_the_clean_face's_in_r²SCAN_eV": -0.03}, "lines": [{"line": "O 1s", "atom": "O1", "which_is": "O, bonded to O and Si of the surface", "atoms_like_it_with_itself": 1, "bond_lengths_ang": {"surface O": [1.49], "surface Si": [1.66]}, "height_over_the_clean_face's_outermost_heavy_atom_ang": -1.2, "doubt": "Its energy was slow to settle, probably as electrons drifted into a level that the hole pulls down. So every functional's value may include some or all of that transfer, and a measured line may be split, or lie higher. ", "binding_energy_eV": {"r²SCAN": 539.19, "HSE06": 539.32, "PBEsol": 539.16}, "shifts": [{"from": "the substrate's own line", "eV": {"r²SCAN": 1.08, "HSE06": 1.23, "PBEsol": 1.08}, "initial-state_part_in_r²SCAN_eV": 1.41, "final-state_part_in_r²SCAN_eV": -0.33}, {"from": "free H2O's O bonded to 2 H", "eV": {"r²SCAN": -0.71, "HSE06": -0.58, "PBEsol": -0.74}, "initial-state_part_in_r²SCAN_eV": 2.24, "final-state_part_in_r²SCAN_eV": -2.95}], "in_r²SCAN": {"bader_charge_without_and_with_the_hole_e": [-0.83, -0.47], "species'_gain_of_bader_electrons_with_the_hole": 0.64, "correction_for_the_hole's_images_already_included_eV": 2.32}}, {"line": "O 1s", "atom": "O2", "which_is": "surface O bonded to Si, and to O of the species", "atoms_like_it_with_itself": 1, "bond_lengths_ang": {"Si": [1.66], "species O": [1.49]}, "height_over_the_clean_face's_outermost_heavy_atom_ang": -2.2, "doubt": "Its energy was slow to settle, probably as electrons drifted into a level that the hole pulls down. So every functional's value may include some or all of that transfer, and a measured line may be split, or lie higher. ", "binding_energy_eV": {"r²SCAN": 539.21, "HSE06": 539.33, "PBEsol": 539.17}, "shifts": [{"from": "the substrate's own line", "eV": {"r²SCAN": 1.09, "HSE06": 1.24, "PBEsol": 1.1}, "initial-state_part_in_r²SCAN_eV": 1.39, "final-state_part_in_r²SCAN_eV": -0.3}], "in_r²SCAN": {"bader_charge_without_and_with_the_hole_e": [-0.82, -0.46], "correction_for_the_hole's_images_already_included_eV": 2.32}}, {"line": "Si 2p3/2", "atom": "Si3", "which_is": "surface Si bonded to 3 O, and to O of the species", "atoms_like_it_with_itself": 1, "bond_lengths_ang": {"O": [1.61, 1.61, 1.62], "species O": [1.66]}, "height_over_the_clean_face's_outermost_heavy_atom_ang": -1.2, "binding_energy_eV": {"r²SCAN": 108.77, "HSE06": 108.84, "PBEsol": 108.51}, "shifts": [{"from": "the substrate's own line", "eV": {"r²SCAN": -0.01, "HSE06": 0.0, "PBEsol": -0.02}, "initial-state_part_in_r²SCAN_eV": -0.12, "final-state_part_in_r²SCAN_eV": 0.11}], "in_r²SCAN": {"bader_charge_without_and_with_the_hole_e": [3.22, 3.47], "correction_for_the_hole's_images_already_included_eV": 2.33}}], "agreement_of_the_functionals": {"shifts_whose_sign_they_agree_on": 3, "shifts_whose_sign_they_disagree_on": 0, "other_shifts_within_0.1_eV_of_zero_in_one_or_more": 1, "their_mean_span": "0.13 eV, or 17% of the shifts' mean size"}, "clean_face's_top_atoms'_binding_energies_in_r²SCAN_eV": ["O bonded to H and Si, 0.0 Å deep: 538.27", "O bonded to H and Si, 0.3 Å deep: 538.90", "Si bonded to 4 O, 1.3 Å deep: 108.78", "O bonded to 2 Si, 1.1 Å deep: 538.25", "O bonded to 2 Si, 1.6 Å deep: 538.41", "O bonded to 2 Si, 2.6 Å deep: 538.11"], "structure": {"about": "In Å, with z along the outward normal. The atoms with lines are numbered, and the rest of the species and the slab's nearest atoms follow.", "cell_ang": [[11.121, 0.0, 0.0], [0.937, 11.766, 0.0], [0.0, 0.0, 20.0]], "atoms": ["O1 0.00 0.00 0.00", "O2 0.66 0.85 -1.02", "Si3 -1.51 0.69 -0.07", "O -2.18 0.44 -1.51", "O -1.37 2.27 0.19", "O -2.22 -0.13 1.13", "Si 2.02 1.33 -0.19", "H -3.19 -0.11 1.27", "O 2.69 2.30 -1.28", "H -1.33 -1.79 1.25", "O 2.90 0.02 0.12", "O 1.87 2.10 1.21", "O -0.78 -2.58 1.16", "Si -2.30 3.56 -0.09", "O -0.34 -2.63 -1.48", "H 1.50 -2.39 1.22", "Si -3.37 -0.13 -2.43", "H 1.44 2.98 1.19", "O -0.29 3.14 -3.03", "O 0.88 1.11 -4.20", "O 2.22 -1.87 -1.65", "O -3.78 2.96 -0.37", "Si 2.99 -1.55 -0.27", "O 0.57 -1.45 -3.63", "Si -0.82 -3.48 -0.18", "Si 0.94 -2.46 -2.44"]}, "run_times": ["the ground state of a slab in VASP, in PBEsol and then r²SCAN and then HSE06, with its answer to a field (121 atoms): 952 s on 16 vCPUs (AMD EPYC).", "a core hole of a slab in VASP, in PBEsol and then r²SCAN and then HSE06, 3 runs (121 atoms): 652 to 1,232 s each on 16 vCPUs (AMD EPYC)."]}